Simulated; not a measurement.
{"formula": "Ni8Al2P", "space_group": "Immm", "property": "electric field gradients and quadrupole couplings", "method": {"name": "r²SCAN", "program": "our DFT code", "known_error": "In our tests on 74 crystals, 83 quadrupole couplings of various elements lay typically 10% from the measured ones, and within 25% four times in five, though small ones can be far off."}, "notes": ["The gradients are for atoms at rest. Vzz is the tensor's principal value of largest size. A coupling is the size of eQVzz/h, for the isotope's tabulated quadrupole moment Q (Stone, IAEA, INDC(NDS)-0833, 2021). A site's number counts its element's sites in the structure's order."], "caution": "Some of these results are doubtful; see the notes after them.", "values": {"sites": {"Ni1": {"Vzz_1e21_V_per_m2": 1.56, "asymmetry": 0.88, "isotope": "61Ni", "quadrupole_coupling_size_MHz": 6.13, "highest_NQR_line_MHz": 3.43}, "Ni2": {"Vzz_1e21_V_per_m2": 1.89, "asymmetry": 0.48, "isotope": "61Ni", "quadrupole_coupling_size_MHz": 7.4, "highest_NQR_line_MHz": 3.84}, "Ni3": {"Vzz_1e21_V_per_m2": 1.7, "asymmetry": 0.11, "isotope": "61Ni", "quadrupole_coupling_size_MHz": 6.66, "highest_NQR_line_MHz": 3.34}, "Al": {"Vzz_1e21_V_per_m2": -0.74, "asymmetry": 0.09, "Vzz_axis": "along a", "isotope": "27Al", "quadrupole_coupling_size_MHz": 2.64, "highest_NQR_line_MHz": 0.79}, "P": {"Vzz_1e21_V_per_m2": 5.42, "asymmetry": 0.15}}}, "structure": {"cell": {"a": 4.001, "b": 5.082, "c": 12.111}, "sites": [["Ni", "4g", 0, 0.2506, 0], ["Ni", "4i", 0, 0, 0.183], ["Ni", "8l", 0, 0.2424, 0.3623], ["Al", "4j", 0.5, 0, 0.3133], ["P", "2b", 0, 0.5, 0.5]], "relaxed_in": "r²SCAN", "starting_structure": "a calculated one from the Alexandria database"}, "ground_state": {"method": "r²SCAN", "program": "our DFT code", "energy_above_hull_meV_per_atom": 92, "magnetic_order": "none"}, "notes_on_the_results": {"notes": ["By Löwdin's projections, Al's p orbital along the axis of Vzz holds 0.90 electrons, and the two across it 0.89 each on average. These counts move charge from anions to cations, so they compare only between sites with like neighbours, and to about 0.03 electron. In our tests an imbalance of under 0.2 electron followed the gradient poorly.", "The gradient at Ni1, Ni2 and Ni3 is less sure than the known error says. In our repeats of gradients over 0.3 × 10²¹ V/m² that passed our other checks, our DFT code's and VASP's sizes differed by over a quarter at 17 of 48 sites of Ni and 12 of 44 of Ir, against 4% of all others.", "At Ni1, Ni2, Ni3 and P, a coarser mesh of k-points may change the gradient by up to a quarter, or by 0.04 × 10²¹ V/m² where it is small.", "Where the asymmetry is near 1, Vzz's sign and axis say little."]}, "run_times": {"this_property": ["Our DFT code, r²SCAN single point with electric field gradients (11 atoms, 1,536 k-points): 50 s on 16 vCPUs (Intel Xeon).", "Our DFT code, r²SCAN single point with electric field gradients (11 atoms, 768 k-points): 55 s on 4 vCPUs (Intel Xeon).", "Our DFT code, r²SCAN single point (11 atoms, 768 k-points): 55 s on 4 vCPUs (Intel Xeon).", "Together these used 21 vCPU-minutes."]}}